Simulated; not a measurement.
{"step": "MoCp2Cl2* → MoCp2Cl* + Cl*", "covered_by": "Al*, 25 in the cell, or 14.3 a nm²", "abbreviations": {"Cp": "cyclopentadienyl, C5H5"}, "face": "Mo(110)", "about": "Part of a network of reactions for the thermal atomic layer deposition of Mo on itself. The slab was cut from the crystal at rev-vdW-DF2's lattice (a = 3.149 Å), and is 6.7 Å thick, with its lowest 50% of atoms held. In rev-vdW-DF2's tests of this slab with Cl, CO and an adatom, a finer k-mesh than the energies' moved an energy of adsorption by up to 0.03 eV (1.5%), a wider cell (where the site was the same) by 0.02 eV (0.8%), and more held layers by 0.02 eV (0.9%), where the percentages are of those energies' mean size. ", "method": "Plane-wave PAW DFT in our DFT code. rev-vdW-DF2 made the structures and vibrations, from starts that learned potentials proposed, and r²SCAN+rVV10, optB88-vdW and RPBE are single points on those structures. optB88-vdW is close kin to rev-vdW-DF2, so their agreement shows little. RPBE has no dispersion, so it binds large fragments too weakly, to the slab and to each other. A star marks what is adsorbed. Energies are electronic, with no zero-point energy unless they say so. PET-MAD ran with D3 dispersion. The slab is Mo100, with its lowest 50 atoms held, in a cell of 1.75 nm² by 30 Å, with a dipole correction. Its k-mesh is 2×2 shifted for structures and 3×3 for energies, which are extrapolated from a Gaussian smearing of 0.2 eV. Each energy had a search for lower electronic states. rev-vdW-DF2's also tested for a magnet, and the other methods have spin only where it found one. In a bond or a structure the slab's atoms are marked (s) and the layer's (l), and z is from the slab's highest atom under the layer alone. Atoms count as bonded within 1.22 times the sum of their covalent radii plus 0.1 Å, and hollows of different stacking aren't told apart. Wavenumbers are with the slab held still, so by the reduced mass the stretch of a bond to one of its atoms is too low, by up to about half where that atom is much the lighter. The layer is held still too, so the stretch of a heavy atom's bond to one of its light atoms can be several times too low. The layer serves as the surface. Its atoms stay near their places in the lowest arrangement found in which all touch the slab, and none of the slab's moves by over about 1.8 Å. Each energy is taken against that layer alone. Whatever the equation names is added to the whole layer. Whether such a layer would form, or last at a process's temperature, isn't tested here. Each reactant and product is at its lowest found, in a cell of its own with the whole layer. But MoCp2Cl2* was sought by landing the free molecule, so a lower form may lie behind a barrier. A path may pass through such a form, and the values still count from the given one.", "the_layer_alone_in_rev-vdW-DF2": {"copies_by_their_bonds": {"Al to 3 Mo": 25}, "contacts_of_bonding_length_between_copies": {"Al–Al": 75}}, "search": "The learned potential PET-MAD began 18 scans and 40 guesses with the bonds half made, and refined the lowest. DFT tried 4 of its lowest paths, and a lower one may exist. Moves between sites are taken to be faster than the step.", "known_errors": ["Against 15 barriers of small molecules on Ru, Rh, Ir and NiAl, derived from measurements (three are those of functionals that match molecular beams, one of them RPBE), the mean absolute error was 0.41 eV (46% of the mean size) in rev-vdW-DF2, 0.50 (55%) in r²SCAN+rVV10, 0.35 (39%) in optB88-vdW and 0.16 (18%) in RPBE. On average rev-vdW-DF2 put the 7 from the gas 0.56 eV (77%) too low, the 5 splittings on the surface 0.29 eV (31%) too low and the 3 recombinations 0.28 eV (22%) too high. In rev-vdW-DF2, 29 differences between them of over 0.2 eV (0.87 on average) were 58% off, and 86% had the right sign. So rev-vdW-DF2 missed our pass mark (0.2 eV and 25%, with differences under 50% off and 85% right in sign). RPBE met it. Trends between faces are barely tested. No measured case had a halogen, a precursor or a large ligand, or was on Mo or a silicide.", "In all 26 whole reactions that were checked against tabulated enthalpies (of metal halides, carbonyls and RuO₄), all four methods put the way from the gaseous precursor to the film too far uphill, by a mean 1.6 to 1.9 eV a molecule (47% to 57% of the mean size). Their spread doesn't show this error, and how it's shared among the steps is unknown.", "That check is of clean faces. Among spectators only two values were checked, water's binding among O on Ru and CO's barrier to burning among O on Rh (with 0.44 of a layer, against the measured 0.5), and the mean absolute error was 0.18 eV (20% of the mean size) in rev-vdW-DF2, 0.33 (37%) in r²SCAN+rVV10, 0.18 (21%) in optB88-vdW and 0.27 (30%) in RPBE. These are too few for a pass.", "A lower arrangement may exist. A fragment that is no step's reactant has seldom had such a start.", "Of 161 random states and tops on covered faces, a search twice as long from another seed found one lower by over 0.1 eV for 29 (18%), by 1.12 eV at most, and only a higher one for 25. It found one for 1 of the 2 that had none.", "In 14 random cases with no spin in the narrower cells, VASP's r²SCAN+rVV10 gave the saddles' heights over their two ends within 0.008 eV of this program's on average (1.0% of their mean size), and 0.04 eV at worst."], "outcome": "On the lowest proposed path DFT found no saddle, and its start relaxed straight to the products. The top is no stationary point: DFT relaxed it with its reacting coordinates held where PET-MAD's path was highest, and with springs on any other bond within the adsorbate that was about to part. Its distances from the slab were held too, as a first relaxation slid away from that point or was otherwise unsound.", "top_above_the_reactants_eV": {"covered": {"rev-vdW-DF2": 0.12, "r²SCAN+rVV10": -0.01, "optB88-vdW": 0.11, "RPBE": 0.08, "range": "0.13 eV, of values near zero (0.13 eV without RPBE)"}, "clean": {"rev-vdW-DF2": 0.26, "r²SCAN+rVV10": 0.28, "optB88-vdW": 0.28, "RPBE": 0.29}}, "top_above_the_free_molecule_eV": {"covered": {"rev-vdW-DF2": -1.43, "r²SCAN+rVV10": -1.74, "optB88-vdW": -1.53, "RPBE": -0.26, "range": "1.48 eV, 119% of their mean size (0.31 eV without RPBE)", "signs": "agree"}, "clean": {"rev-vdW-DF2": -3.02, "r²SCAN+rVV10": -3.32, "optB88-vdW": -2.81, "RPBE": -0.64}}, "rates": {"about": "By transition-state theory, at kT/h over the highest in free energy of the top and the two sides, with no tunnelling, diffusion or count of equivalent paths. Where two fragments meet, a constant is per site, and is to be multiplied by both coverages. The adsorbate's atoms vibrate harmonically on a rigid slab, with imaginary modes and those under 50 cm⁻¹ raised to that, which understates the entropy of what is loosely bound. They leave out the layer's own vibrations and the entropy of its arrangements. The products apart have no energy here, so no rise to them is counted.", "°C": [200, 300, 400], "forward": {"rev-vdW-DF2_zero_point_change_to_the_top_eV": -0.01, "rev-vdW-DF2_prefactor_over_the_top_at_300_°C_per_s": "9.2e+11", "log10_rate_constant_per_s": {"rev-vdW-DF2": [10.9, 11.1, 11.2], "r²SCAN+rVV10": [12.3, 12.2, 12.2], "optB88-vdW": [11.0, 11.2, 11.3], "RPBE": [11.3, 11.4, 11.5], "range": [1.4, 1.1, 1.0], "range_without_RPBE": [1.4, 1.1, 1.0]}}, "from_the_gas": {"about": "Of an ideal gas that is trapped at every collision, and then either leaves or takes this step, on 15 sites a nm².", "collisions_per_site_and_s_at_10_Pa": [4700.0, 4300.0, 3900.0], "log10_chance_per_collision": {"rev-vdW-DF2": [0.0, 0.0, 0.0], "r²SCAN+rVV10": [0.0, 0.0, 0.0], "optB88-vdW": [0.0, 0.0, 0.0], "RPBE": [-2.2, -2.5, -2.8], "range": [2.2, 2.5, 2.8], "range_without_RPBE": [0.0, 0.0, 0.0]}}}, "in_rev-vdW-DF2": {"apart": {"MoCp2Cl2*": "Cl to 1 Al (×2)"}, "along_the_path": {"top": {"eV_against_the_top_on_the_structures_mesh": 0.0, "parting_Mo1–Cl23_Å": 2.95, "bonded": "Cl to 1 Al (×2)"}, "after": {"eV_against_the_top_on_the_structures_mesh": -0.18, "parting_Mo1–Cl23_Å": 3.4, "bonded": "Cl to 1 Al (×2)"}}, "at_the_top": {"bonds_to_the_slab_Å": {"Cl22–Al(l)": [2.33], "Cl23–Al(l)": [2.26]}, "own_bonds_Å": {"Mo1–C2": 2.35, "Mo1–C4": 2.33, "C2–C4": 1.43, "Mo1–C6": 2.27, "C4–C6": 1.43, "Mo1–C8": 2.25, "C6–C8": 1.44, "Mo1–C10": 2.31, "C2–C10": 1.42, "C8–C10": 1.44, "Mo1–C12": 2.31, "Mo1–C14": 2.36, "C12–C14": 1.42, "Mo1–C16": 2.36, "C14–C16": 1.44, "Mo1–C18": 2.3, "C16–C18": 1.43, "Mo1–C20": 2.25, "C12–C20": 1.44, "C18–C20": 1.43, "Mo1–Cl22": 2.55, "Mo1–Cl23": 2.95}, "bader_charge_e": -0.91, "bader_charges_e": {"Mo1": 1.3, "C2": -0.12, "C4": -0.14, "C6": -0.14, "C8": -0.14, "C10": -0.13, "C12": -0.12, "C14": -0.11, "C16": -0.11, "C18": -0.12, "C20": -0.15, "Cl22": -0.78, "Cl23": -0.82}, "work_function_eV": {"the_layer_alone": 4.58, "with_it": 3.3}, "moment_of_the_cell_μB": 0.77, "wavenumbers_cm-1": "9 32 34 42 60 72 74 85 93 123 146 175 196 237 243 299 312 321 346 356 387 563 575 578 581 768 774 784 793 807 811 818 820 832 835 872 879 893 895 973 979 996 1001 1038 1040 1047 1048 1096 1098 1236 1241 1329 1332 1348 1349 1389 1392 1403 1413 3092 3107 3127 3136 3142 3148 3151 3158 3160 3162", "structure_Å": "Mo1 0.00 0.00 6.51; C2 0.65 -2.17 5.86; H3 1.34 -2.34 5.04; C4 -0.77 -2.06 5.74; H5 -1.34 -2.16 4.82; C6 -1.31 -1.78 7.03; H7 -2.37 -1.69 7.27; C8 -0.20 -1.72 7.95; H9 -0.27 -1.57 9.02; C10 1.02 -1.94 7.22; H11 2.02 -2.00 7.63; C12 1.08 1.91 7.24; H13 2.08 2.16 6.91; C14 0.73 1.19 8.41; H15 1.43 0.76 9.12; C16 -0.70 1.10 8.47; H17 -1.28 0.59 9.24; C18 -1.25 1.75 7.32; H19 -2.30 1.88 7.10; C20 -0.15 2.25 6.56; H21 -0.22 2.79 5.62; Cl22 1.50 0.53 4.52; Cl23 -1.92 0.67 4.37; Al(l) 1.34 0.20 2.23; Al(l) -1.46 0.15 2.21"}}, "notes": ["MoCp2Cl2* is bound differently on the clean face (Mo to 1 Mo; C to 2 Mo (×2); C to 1 Mo (×3); H to 1 Mo; Cl to 2 Mo; Cl to 1 Mo), so the two faces' values are of unlike states.", "MoCp2Cl2* is taken as it lands from the gas, with no full bond from its Mo to the slab. A form with one may be much lower, and may be the one in which it lands on another face.", "The two faces' tops are bound in unlike ways, so their difference includes a change of path."], "doubts": ["Some of these results are doubtful; see the notes after them."], "notes_on_the_results": {"doubts": ["In rev-vdW-DF2 1 of 5 starts of MoCp2Cl2* on the clean face didn't stay as they were. The lowest of those became Mo(cyclo[CCHCHCHCH])CpCl* + Cl* + H*, 3.15 eV below the given state, which may be short-lived.", "On PET-MAD 28 of 64 starts of MoCp2Cl2* on the clean face broke up, so it may split as it lands. Its state is only the lowest that stayed whole."]}, "run_times": ["a search for a fragment's layers with the learned potential PET-MAD (129 atoms): 884 s on 16 vCPUs (AMD EPYC).", "anneals by molecular dynamics, and relaxations with a learned potential, and not DFT (125 atoms): 42 s on one shared H100.", "relaxations with a learned potential, and not DFT (125 atoms): 1 s on one shared H100.", "rev-vdW-DF2 relaxation of a slab in our DFT code (125 atoms): 83 s on 16 vCPUs (AMD EPYC).", "rev-vdW-DF2 single point on a slab in our DFT code, with a search for lower electronic states, 2 runs (125 atoms): 73 to 883 s each on 16 vCPUs (AMD EPYC, Intel Xeon).", "a search for a fragment's poses with the learned potential PET-MAD (148 atoms): 1,071 s on 16 vCPUs (AMD EPYC).", "a search for a step's saddles with the learned potential PET-MAD (148 atoms): 1,389 s on 16 vCPUs (Intel Xeon).", "a run of our DFT code that needed more memory, 2 runs (125 to 148 atoms): 418 to 32,065 s each on 16 vCPUs (Intel Xeon).", "rev-vdW-DF2 search for a saddle and its ends in our DFT code, with the learned potential PET-MAD choosing the steps (148 atoms): 7,413 s on 32 vCPUs (Intel Xeon).", "rev-vdW-DF2 single point on a slab in our DFT code, with a search for lower electronic states, 2 runs (125 to 148 atoms): 298 to 373 s each on 32 vCPUs (AMD EPYC).", "r²SCAN+rVV10 single point on a slab in our DFT code, with a search for lower electronic states (125 atoms): 410 s on 16 vCPUs (AMD EPYC).", "optB88-vdW single point on a slab in our DFT code, with a search for lower electronic states (125 atoms): 104 s on 16 vCPUs (AMD EPYC).", "RPBE single point on a slab in our DFT code, with a search for lower electronic states (125 atoms): 164 s on 16 vCPUs (Intel Xeon).", "rev-vdW-DF2 relaxation of a held top in our DFT code, with the learned potential PET-MAD choosing the steps (148 atoms): 767 s on 16 vCPUs (Intel Xeon).", "rev-vdW-DF2 search for a saddle and its ends in our DFT code, with the learned potential PET-MAD choosing the steps (148 atoms): 9,583 s on 16 vCPUs (Intel Xeon).", "r²SCAN+rVV10 single point on a slab in our DFT code, with a search for lower electronic states (148 atoms): 332 s on 32 vCPUs (AMD EPYC).", "optB88-vdW single point on a slab in our DFT code, with a search for lower electronic states (148 atoms): 333 s on 32 vCPUs (AMD EPYC).", "RPBE single point on a slab in our DFT code, with a search for lower electronic states (148 atoms): 288 s on 32 vCPUs (Intel Xeon).", "rev-vdW-DF2 force constants of an adsorbate by finite differences in our DFT code, 4 runs (148 atoms): 3,842 to 8,124 s each on 16 vCPUs (Intel Xeon)."]}